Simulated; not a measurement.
{"formula": "Sr2AlUO6", "space_group": "Fm-3m", "property": "orbital make-up of the electronic states", "method": {"name": "r²SCAN+U (U = 1 eV on uranium), with Löwdin's projections of the states", "program": "dft", "known_error": "We haven't tested it with a U on an f shell, and without a U another choice of orbitals often changes a share by 10 to 60% of itself, and typically moves a centre by 0.1 eV, or by 0.3 for an early metal's d and 0.7 for a metal's p."}, "notes": ["The DFT code projects the states on free atoms' orbitals, made orthogonal by Löwdin's method, and our own script averages over energy, so counts and shares are approximate.", "A shell's centre is the mean energy of the middle 80% of its filled states, over all its element's atoms, and its marks are the means around their 10% and 90% points. Its count includes its share of the bonds, so a formally empty shell has one too.", "What a shell has below the lowest energy that is counted, as in the 2s bands of N, O and F, is left out, so its count can be short.", "Energies are from the valence-band top, and states are counted down to −12 eV. A shell may have gaps between its marks, so its centre is a mean and needn't be a level. Weight in a distant band can pull a mark far out, and the centre too.", "The U lowers the filled states of the shell that it acts on and raises the empty ones, so these figures depend on its size.", "In reality the 5f states of U are much changed by spin–orbit coupling and by correlation, which are left out, so their figures are only a rough guide.", "The shares of the highest filled and the lowest empty state are means over any states that are degenerate with them. Those within 0.3 eV can differ, since a flatter band nearby can outweigh that state.", "The rest of the states lies in shells that aren't named, such as most elements' outer s, or in no orbital, as between the atoms. Most metals' empty p shells aren't projected on, so their neighbours' counts and shares take in part of that weight.", "The empty d shell of Sr is projected on for the shares, and not for the counts.", "The d shells of Sr and U are wide enough to take in part of the neighbours' states, so their weight in the filled states can be too high.", "The remaining notes are on the crystal's structure and ground state.", "The ground state's moments on uranium are the spins alone, without the orbital moments that spin–orbit coupling brings. The real moments on uranium, and their order, may be quite different, or they may vanish.", "In our tests on UO₂, CeO₂ and CeF₃, the gap in r²SCAN+U was about 1 to 3 eV too narrow (against the measured gaps in Chen and Kaltsoyannis, J. Phys. Chem. C 126, 11426, 2022; Lukens et al., Chemical Science, 2023; and Itoh et al., Journal of Luminescence, 2009).", "With spin–orbit coupling a gap in r²SCAN+U is usually too narrow, so it needn't be nearer the real one than the gap without.", "r²SCAN+U can choose the wrong magnetic order, or give one to a crystal that really has none."], "caution": "The crystal's structure or ground state is in some doubt; see the notes after the results.", "structure": {"cell": {"a": 8.082}, "sites": [["Sr", "8c", 0.25, 0.25, 0.25], ["Al", "4a", 0, 0, 0], ["U", "4b", 0.5, 0.5, 0.5], ["O", "24e", 0.2365, 0, 0]], "relaxed_in": "r²SCAN+U (U = 1 eV on uranium)", "starting_structure": "a calculated one from the Alexandria database"}, "values": {"filled_shells": {"Al 3p": {"electrons_per_atom": 0.7, "centre_eV": -4.55, "lower_mark_eV": -5.4, "upper_mark_eV": -3.1}, "U 6d": {"electrons_per_atom": 1.8, "centre_eV": -4.14, "lower_mark_eV": -5.3, "upper_mark_eV": -2.9}, "U 5f": {"electrons_per_atom": 2.6, "centre_eV": -1.75, "lower_mark_eV": -3.9, "upper_mark_eV": 0.0}, "O 2p": {"electrons_per_atom": 4.9, "centre_eV": -3.11, "lower_mark_eV": -5.1, "upper_mark_eV": -1.5}}, "shares_within_0.3_eV_of_the_valence_band_top_percent": {"U 5f": 99, "Sr 4d": 1}, "shares_within_0.3_eV_of_the_conduction_band_bottom_percent": {"U 5f": 88, "O 2p": 8, "Sr 4d": 1, "the rest": 2}, "shares_of_the_highest_filled_state_percent": {"U 5f": 99, "Sr 4d": 1}, "shares_of_the_lowest_empty_state_percent": {"U 5f": 84, "O 2p": 8, "Al 3p": 1, "Sr 4d": 1, "the rest": 7}}, "ground_state": {"method": "r²SCAN+U", "program": "dft", "energy_above_hull_meV_per_atom": 25, "magnetic_order": "antiferromagnetic", "kind_of_order_is_decided_in_this_method": false}, "notes_on_the_results": {"notes": ["The remaining notes are on the crystal's structure and ground state.", "The magnetic order is undecided, since the lowest states are too close to rank with confidence.", "The gap depends on the order: in r²SCAN+U and on the same k-points, another state, with a net moment of 1.0 μB per formula unit, has a gap that is 0.11 eV narrower.", "The electrons with a U may settle in several states, and this is the lowest that a search found in this cell."]}, "run_times": {"this_property": ["r²SCAN+U single point with density of states, 2 runs (20 atoms, 5×5×5 k-mesh, 12×12×12 k-mesh for the density of states, spin-polarised): 2.1 to 2.6 min each on 16 vCPUs (Intel Xeon).", "Of these, the runs added for the analysis of the shells (methods run: r²SCAN+U) used 33 vCPU-minutes.", "Of these, the runs added for the analysis of the band edges (methods run: r²SCAN+U) used 42 vCPU-minutes.", "A calculation may also rest on runs that weren't added for it."]}}